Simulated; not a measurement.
{"fragment": "CH2CHCH2", "formula": "C3H5", "covered_by": "Si*, 25 in the cell, or 15.8 a nm²", "face": "PtSi(011)", "about": "Part of a network of reactions for the thermal atomic layer deposition of PtSi on itself. The slab was cut from the crystal at rev-vdW-DF2's lattice (a = 5.657, b = 3.626, c = 5.967 Å), and is 8.2 Å thick, with its lowest 50% of atoms held and Si outermost. In rev-vdW-DF2 it had the lowest surface energy of 37 endings of 9 low-index faces that aren't polar, each in its smallest cell, at chemical potentials midway between those of the film's equilibria with its two neighbouring solids. In rev-vdW-DF2's tests of this slab with Cl, CO and an adatom, a finer k-mesh than the energies' moved an energy of adsorption by up to 0.02 eV (1.4%), and more held layers by 0.11 eV (9.7%), where the percentages are of those energies' mean size.", "method": "Plane-wave PAW DFT in our DFT code. rev-vdW-DF2 made the structures and vibrations, from starts that learned potentials proposed, and r²SCAN+rVV10, optB88-vdW and RPBE are single points on those structures. optB88-vdW is close kin to rev-vdW-DF2, so their agreement shows little. RPBE has no dispersion, so it binds large fragments too weakly, to the slab and to each other. A star marks what is adsorbed. Energies are electronic, with no zero-point energy unless they say so. PET-MAD ran with D3 dispersion. The slab is Pt48Si48, with its lowest 48 atoms held, in a cell of 1.58 nm² by 27.5 Å, with a dipole correction. Its k-mesh is 2×2 shifted for structures and 2×2 shifted for energies, which are extrapolated from a Gaussian smearing of 0.2 eV. Each energy had a search for lower electronic states. rev-vdW-DF2's also tested for a magnet, and the other methods have spin only where it found one. In a bond or a structure the slab's atoms are marked (s) and the layer's (l), and z is from the slab's highest atom under the layer alone. Atoms count as bonded within 1.22 times the sum of their covalent radii plus 0.1 Å, and hollows of different stacking aren't told apart. Wavenumbers are with the slab held still, so by the reduced mass the stretch of a bond to one of its atoms is too low, by up to about half where that atom is much the lighter. The layer is held still too, so the stretch of a heavy atom's bond to one of its light atoms can be several times too low. The layer serves as the surface. Its atoms stay near their places in the lowest arrangement found in which all touch the slab, and none of the slab's moves by over about 1.8 Å. Each energy is taken against that layer alone. Whatever the equation names is added to the whole layer. Whether such a layer would form, or last at a process's temperature, isn't tested here.", "the_layer_alone_in_rev-vdW-DF2": {"copies_by_their_bonds": {"Si to 1 Pt and 1 Si": 13, "Si to 1 Si": 7, "Si to 1 Pt and 2 Si": 2, "Si to 2 Pt and 1 Si": 2, "no bond to the slab": 1}, "contacts_of_bonding_length_between_copies": {"Si–Si": 39}, "it_rebuilds_the_face": "It moves atoms of the slab by up to about 0.8 Å."}, "known_errors": ["Against 9 binding energies of H, O and small molecules on Ru, Rh and Ir, derived from measurements, the mean absolute error was 0.33 eV (29% of the mean size) in rev-vdW-DF2, 0.49 (43%) in r²SCAN+rVV10, 0.33 (29%) in optB88-vdW and 0.29 (25%) in RPBE. In rev-vdW-DF2, all of them were too strong. RPBE's error is mostly that of NH₃ and two alkanes, which it binds too weakly or not at all. In rev-vdW-DF2, 7 differences between them of over 0.2 eV (0.61 on average) were 25% off, and 100% had the right sign. So rev-vdW-DF2 missed our pass mark (0.2 eV and 25%, with differences under 50% off and 85% right in sign). Trends between faces are barely tested. No measured case had a halogen, a precursor or a large ligand, or was on Mo or a compound.", "That check is of clean faces. Among spectators only two values were checked, water's binding among O on Ru and CO's barrier to burning among O on Rh (with 0.44 of a layer, against the measured 0.5), and the mean absolute error was 0.18 eV (20% of the mean size) in rev-vdW-DF2, 0.33 (37%) in r²SCAN+rVV10, 0.18 (21%) in optB88-vdW and 0.27 (30%) in RPBE. These are too few for a pass.", "A lower arrangement may exist. A fragment that is no step's reactant has seldom had such a start.", "Of 161 random states and tops on covered faces, a search twice as long from another seed found one lower by over 0.1 eV for 29 (18%), by 1.12 eV at most, and only a higher one for 25. It found one for 1 of the 2 that had none.", "In 14 random cases with no spin in the narrower cells, VASP's r²SCAN+rVV10 gave the saddles' heights over their two ends within 0.008 eV of this program's on average (1.0% of their mean size), and 0.04 eV at worst."], "search": "The learned potential PET-MAD relaxed 112 starts, and then 64 changes to the lowest. Another learned potential relaxed the lowest again, with more starts. DFT relaxed 4 of the proposed structures.", "reaction": "3 CH4(g) → CH2CHCH2* + 3.5 H2(g)", "its_energy_eV": {"covered": {"rev-vdW-DF2": 1.75, "r²SCAN+rVV10": 1.99, "optB88-vdW": 1.69, "RPBE": 2.89, "range": "1.20 eV, 58% of their mean size (0.30 eV without RPBE)", "signs": "agree"}, "clean": {"rev-vdW-DF2": 1.71, "r²SCAN+rVV10": 1.74, "optB88-vdW": 1.76, "RPBE": 2.68}}, "rise_from_the_clean_face_eV": {"rev-vdW-DF2": 0.04, "r²SCAN+rVV10": 0.24, "optB88-vdW": -0.07, "RPBE": 0.21, "range": "0.31 eV, 221% of their mean size (0.31 eV without RPBE)", "signs": "differ"}, "in_rev-vdW-DF2": {"bonded": "C to 1 Si (×3)", "bonded_on_the_clean_face": "C to 1 Si (×2); C to 1 Pt", "bonds_to_the_slab_Å": {"C1–Si(l)": [1.92], "C4–Si(l)": [1.92], "C6–Si(l)": [1.92]}, "own_bonds_Å": {"C1–H2": 1.1, "C1–H3": 1.1, "C1–C4": 1.54, "C4–H5": 1.11, "C4–C6": 1.54, "C6–H7": 1.1, "C6–H8": 1.1}, "bader_charge_e": -1.81, "bader_charges_e": {"C1": -0.65, "H2": 0.02, "H3": 0.01, "C4": -0.59, "H5": 0.01, "C6": -0.65, "H7": 0.01, "H8": 0.02}, "work_function_eV": {"the_layer_alone": 4.58, "with_it": 4.3}, "structure_Å": "C1 0.00 0.00 3.71; H2 -0.31 -0.94 4.19; H3 -0.31 0.82 4.38; C4 1.53 0.00 3.51; H5 1.97 -0.75 4.20; C6 2.21 1.36 3.76; H7 1.77 1.87 4.64; H8 3.28 1.21 3.96; Si(l) -1.07 0.09 2.12; Si(l) 2.06 -0.54 1.75; Si(l) 2.10 2.50 2.22"}, "doubts": ["Some of these results are doubtful; see the notes after them."], "notes_on_the_results": {"doubts": ["CH2CHCH2* moves an atom of the slab or the layer by 0.94 Å, so it doesn't simply lie on the face as that was cut."]}, "run_times": ["a search for a fragment's layers with the learned potential PET-MAD (124 atoms): 2,722 s on 16 vCPUs (AMD EPYC).", "anneals by molecular dynamics, and relaxations with a learned potential, and not DFT (121 atoms): 119 s on one shared H100.", "relaxations with a learned potential, and not DFT, 2 runs (121 to 129 atoms): 1 to 23 s each on one shared H100.", "rev-vdW-DF2 relaxation of a slab in our DFT code, 9 runs (121 to 129 atoms): 138 to 730 s each on 16 vCPUs (AMD EPYC, Intel Xeon).", "rev-vdW-DF2 single point on a slab in our DFT code, with a search for lower electronic states, 4 runs (121 to 129 atoms): 43 to 455 s each on 16 vCPUs (AMD EPYC, Intel Xeon).", "a search for a fragment's poses with the learned potential PET-MAD (129 atoms): 817 s on 16 vCPUs (AMD EPYC).", "r²SCAN+rVV10 single point on a slab in our DFT code, with a search for lower electronic states, 2 runs (121 to 129 atoms): 357 to 398 s each on 16 vCPUs (Intel Xeon).", "optB88-vdW single point on a slab in our DFT code, with a search for lower electronic states, 2 runs (121 to 129 atoms): 41 to 127 s each on 16 vCPUs (AMD EPYC, Intel Xeon).", "RPBE single point on a slab in our DFT code, with a search for lower electronic states, 2 runs (121 to 129 atoms): 62 to 131 s each on 16 vCPUs (Intel Xeon).", "rev-vdW-DF2 force constants of an adsorbate by finite differences in our DFT code, 2 runs (129 atoms): 821 to 1,275 s each on 16 vCPUs (AMD EPYC, Intel Xeon)."]}